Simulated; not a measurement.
{"formula": "La3Nb0.2Sb0.8O7", "space_group": "Cmcm", "property": "random alloy", "of": {"alloy": "La3Nb1-xSbxO7", "x": 0.8}, "method": {"name": "r²SCAN on a special quasirandom cell of 110 atoms, at 0 K and without the entropy of mixing; the gap is HSE06's without spin–orbit coupling, self-consistent on one k-point, plus what a dense mesh adds in the end members, and with degenerate band edges averaged", "program": "The DFT code, and icet 4.0 for the arrangement"}, "notes": ["A point with no name holds a band edge of an end member, and in the alloy may lie on a valley's slope.", "In our tests two codes' mixing energies differed by up to 1.3 meV per atom, which here would be 0.09 eV in the interaction parameter.", "The cell holds only 2 Nb atoms, so it is a rough stand-in for a random alloy, above all for the bowing.", "The distances are means over each shared site's 6 nearest atoms.", "Coordinates of k are in the reciprocal axes of the conventional cell."], "caution": "Some of these results are doubtful; see the notes after them.", "structure": {"cell": {"a": 11.181, "b": 7.608, "c": 7.771}, "sites": [["La", "4a", 0, 0, 0], ["La", "8g", 0.2273, 0.2972, 0.25], [{"Nb": 0.2, "Sb": 0.8}, "4b", 0, 0.5, 0], ["O", "4c", 0, 0.4273, 0.25], ["O", "8g", 0.1304, 0.0239, 0.25], ["O", "16h", 0.1243, 0.3163, 0.5343]], "relaxed_in": "r²SCAN", "starting_structure": "one between the relaxed La3NbO7 and La3SbO7, both begun in the structure of La3NbO7, which is a calculated one from the Materials Project"}, "values": {"band_gap_eV": 4.79, "band_gap_with_spin_orbit_eV": 4.79, "gap_type": "indirect", "valence_top_at": "zone-boundary point k = (1, 0, 0)", "conduction_bottom_at": "Γ", "least_direct_gap_eV": 5.07, "gaps_to_the_conduction_edge_at_other_points_eV": {"near k = (0, 0.29, 0)": 5.05}, "bowing_at_this_x_eV": -1.43, "end_members_gaps_in_this_structure_eV": {"La3NbO7": 4.35, "La3SbO7": 4.62}, "mixing_energy_meV_per_atom": -0.4, "interaction_parameter_eV_per_shared_site": -0.025, "formation_energy_eV_per_atom": -3.242, "density_g_per_cm3": 6.48, "volume_Å3_per_atom": 15.02, "volume_above_vegards_law_percent": 0.0, "mean_nearest_neighbour_distances_Å": {"Nb–O": 2.0, "Sb–O": 2.0}}, "ground_state": {"method": "r²SCAN", "program": "dft", "energy_above_hull_meV_per_atom": 0}, "notes_on_the_results": {"notes": ["The gap lies 0.2 eV above the line between the end members', and may be too wide by about as much, since so small a cell lacks the larger clusters that would narrow it. The bowing is in the same doubt.", "By a learned potential, La3NbO7 would distort in this structure and gain 2 meV per atom. Its energy and volume leave that out, while the alloy's cell was free to distort, so the mixing energy may be too low, and the departure from Vegard's law may be the distortion's.", "The structure is the supercell's average, in La3NbO7's symmetry, and the atoms lie up to 0.05 Å from its sites. A learned potential took the relaxation's first steps, and DFT finished it.", "The formation energy is relative to double hcp La, rhombohedral Sb, bcc Nb and O₂ molecules."], "on_the_method": {"known_error": "In our tests on 35 oxides of early transition metals to which it gave over 4 eV, HSE06's gap was always wider than the measured one, mostly an edge of absorption, by 1.0 eV on average."}}, "run_times": {"this_property": ["r²SCAN single point, 2 runs (22 atoms): 13 s (36 k-points, spin-polarised) and 32 s (128 k-points) on 4 vCPUs.", "r²SCAN relaxation (22 atoms, 36 k-points, 5 steps): 5 s on 16 vCPUs (AMD EPYC).", "r²SCAN single point with band energies, 2 runs (22 atoms, 36 k-points): 5 s (bands at 26 k-points) and 7 s (bands at 55 k-points) on 16 vCPUs (AMD EPYC).", "The learned potential PET-MAD, first guess at the structure, which DFT may not use (22 atoms): 12 s on 4 vCPUs (AMD EPYC).", "r²SCAN single point, 4 runs (22 atoms): from 32 s (40 k-points) to 35 s (36 k-points, spin-polarised) on 4 vCPUs (Intel Xeon), summing to 2.2 min.", "r²SCAN relaxation, 2 runs (5 steps): 6 s (22 atoms, 36 k-points) and 2.1 min (110 atoms, 2×2×2 k-mesh) on 16 vCPUs.", "r²SCAN single point with band energies, 2 runs: 14 s (22 atoms, 36 k-points, bands at 55 k-points) and 77 s (110 atoms, 1 k-point, bands at 6 k-points) on 16 vCPUs (Intel Xeon).", "r²SCAN single point with band energies, 4 runs (22 atoms): from 15 s (5 k-points, bands at 6 k-points) to 24 s (36 k-points, bands at 10 k-points) on 4 vCPUs (Intel Xeon), summing to 76 s.", "The learned potential PET-MAD, relaxations of the shaken end members, with the choice of their supercell (110 atoms): 2.6 min on 4 vCPUs (AMD EPYC).", "HSE06 single point with band energies, 4 runs (22 atoms, bands at 6 k-points): from 19 s (3×3×3 k-mesh) to 61 s (5 k-points) on 16 vCPUs, summing to 2.9 min.", "icet and the learned potential PET-MAD, search for a special quasirandom structure, and its relaxation to start DFT from (110 atoms): 48 s on 4 vCPUs (AMD EPYC).", "r²SCAN+SOC single point with band energies, 2 runs (22 atoms, 5 k-points, bands at 6 k-points): 12 to 13 s each on 16 vCPUs (Intel Xeon).", "HSE06 single point with unfolded bands (110 atoms, 1 k-point, bands at 5 k-points): 1.7 h on 16 vCPUs (Intel Xeon).", "Together these used 29 vCPU-hours.", "Its runs, timed or not, include those on its pure end members."]}}